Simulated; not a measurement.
{"formula": "Ba2RuO2Se2", "space_group": "C2/m", "property": "surface energy and band edges", "of": {"face": "(0 0 1)", "termination": "BaSe, with O at 1.19 Å beneath it as cut"}, "method": {"name": "r²SCAN on a slab, with HSE06 for the band edges that are marked so", "program": "dft", "known_error": "Magnets with a gap are untested, and on ten faces of other crystals ionisation energies were on average 0.8 eV too low in r²SCAN and 0.4 eV off in HSE06, and up to 1.7 and 1.1 too low."}, "notes": ["The slab was started in the crystal's magnetic order, and no other was tried at the face.", "The moments are sizes, for each element's outermost atoms, however deep those lie. Each is within a sphere whose radius is about 0.4 of its atom's shortest bond, so a change in that bond at the face changes the value by that alone.", "The cut breaks 16.1 Ba–Se (3.53 Å) bonds per nm², for the two new faces together.", "The slab's atoms weren't shaken in DFT, so any distortion that orders the orbitals at the face may have been missed. In our tests with a U on six faces whose ions have a choice of orbitals, shaking lowered two surface energies, by 12 and 23%.", "The slab is bare and stoichiometric. A learned potential (PET-OMat) chose its cut and starting positions, from which r²SCAN relaxed it, with its middle held. A reconstruction may have been missed.", "The remaining notes are on the crystal's structure and ground state.", "r²SCAN can choose the wrong magnetic order, or give one to a crystal that really has none."], "caution": "The crystal's structure or ground state is in some doubt; see the notes after the results.", "values": {"surface_energy_J_per_m2": 0.32, "ionisation_energy_eV": 3.5, "electron_affinity_eV": 2.41, "ionisation_energy_hse06_eV": 3.94, "electron_affinity_hse06_eV": 2.22, "gap_at_face_eV": 1.09, "tensile_surface_stress_averaged_over_directions_N_per_m": 0.7, "outer_atoms_move_out_from_slab_middle_A": {"Se": 0.01, "Ba": -0.09}, "moment_within_spheres_of_topmost_atoms_μB": {"Ru": 1.14}, "their_moment_within_spheres_in_the_crystal_μB": {"Ru": 1.11}}, "structure": {"cell": {"a": 12.358, "b": 4.033, "c": 7.229, "beta": 120.27}, "sites": [["Ba", "4i", 0.19, 0, 0.727], ["Ru", "2a", 0, 0, 0], ["O", "4i", 0.1737, 0, 0.0769], ["Se", "4i", 0.46, 0, 0.7372]], "relaxed_in": "r²SCAN", "starting_structure": "a calculated one from the Alexandria database", "slab": {"atoms": 42, "thickness_A": 18.7, "surface_cell": {"a": 6.5, "b": 8.07, "gamma": 71.9}}}, "ground_state": {"method": "r²SCAN", "program": "dft", "energy_above_hull_meV_per_atom": 57, "magnetic_order": "antiferromagnetic"}, "notes_on_the_results": {"notes": ["The remaining notes are on the crystal's structure and ground state.", "Without a U, the gap in r²SCAN of a compound with moments on an open d shell can be several times too narrow.", "The ground state leaves out spin–orbit coupling, which is strong on Ru, and can change or remove the moments, and with them the order and any gap."]}, "run_times": {"this_property": ["The learned potential PET-OMat, first guess at the structure, which DFT may not use (14 atoms): 13 s on 4 vCPUs (Intel Xeon).", "The learned potential PET-OMat, screening and relaxations of candidate slabs, 3 runs (at most 96 atoms): from 31 s (1 face) to 3.2 min (13 faces) on 16 vCPUs, summing to 4.3 min.", "r²SCAN relaxation in a fixed cell, 6 runs (spin-polarised, cell with vacuum): from 21 s (28 atoms, 6 k-points, 5 steps) to 3.5 min (42 atoms, 12 k-points, 5 steps) on 16 vCPUs, summing to 6.2 min.", "r²SCAN single point, 12 runs (spin-polarised): from 10 s (14 atoms, 45 k-points) to 2.5 min (42 atoms, 20 k-points, cell with vacuum) on 16 vCPUs (Intel Xeon), summing to 7.9 min.", "r²SCAN single point with band energies, 4 runs (spin-polarised): from 12 s (14 atoms, 36 k-points, bands at 1 k-point) to 4.5 min (42 atoms, 20 k-points, bands at 20 k-points, cell with vacuum) on 16 vCPUs (Intel Xeon), summing to 8.0 min.", "HSE06 single point with band energies (14 atoms, 36 k-points, bands at 5 k-points, spin-polarised): 63 s on 16 vCPUs (Intel Xeon).", "HSE06 single point with band energies (14 atoms, 36 k-points, bands at 1 k-point, spin-polarised): 48 s on 16 vCPUs (AMD EPYC).", "HSE06 single point, 3 runs (28 atoms, spin-polarised, cell with vacuum): from 1.8 min (4 k-points) to 3.3 min (6 k-points) on 16 vCPUs (Intel Xeon), summing to 7.1 min.", "Together these used 9.5 vCPU-hours.", "These runs were for 3 cuts of its faces together."]}}